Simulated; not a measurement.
{"formula": "Na2Cr2USe6", "space_group": "C2/m", "property": "electric field gradients and quadrupole couplings", "method": {"name": "r²SCAN", "program": "dft", "known_error": "In our tests on 74 crystals, none a known magnet or with a U, 83 quadrupole couplings lay typically 10% from the measured ones, but small ones can be far off, and in four salts with nearly degenerate d orbitals Fe's Mössbauer splittings were mostly 1.6 to 3 times too large."}, "notes": ["The gradients are for atoms at rest. Vzz is the tensor's principal value of largest size. A coupling is the size of eQVzz/h, for the isotope's tabulated quadrupole moment Q (Stone, IAEA, INDC(NDS)-0833, 2021). A site's number counts its element's sites in the structure's order.", "Spin–orbit coupling is left out, which can move the gradients at and beside U. In our tests it moved some heavy elements' by next to nothing, and Bi's in Bi₂Se₃ by over half.", "The gradients are those of the magnetic state, whose order, uneven filling of the orbitals or slight distortion can give a site a gradient or an asymmetry that the structure's symmetry forbids. Where it makes a site's atoms differ, the largest is given. An NQR line leaves out the hyperfine field of that order, which would split it.", "The remaining notes are on the crystal's structure and ground state.", "A partly filled 5f shell has several states in r²SCAN, and a calculation can end in one that is up to 0.1 eV per atom above the lowest, with another gap and another ranking of the magnetic orders.", "The ground state's moments on uranium are the spins alone, without the orbital moments that spin–orbit coupling brings. The real moments on uranium, and their order, may be quite different, or they may vanish.", "r²SCAN puts the filled 5f levels of uranium too high and the empty ones too low, so the real gap may be much wider than r²SCAN's.", "The ground state's two gaps alone don't show whether spin–orbit coupling has inverted the bands.", "r²SCAN can choose the wrong magnetic order, or give one to a crystal that really has none."], "caution": "The crystal's structure or ground state is in some doubt; see the notes after the results.", "values": {"sites": {"Na": {"Vzz_1e21_V_per_m2": -0.44, "asymmetry": 0.28, "Vzz_axis": "at 41° to its shortest bond (to Se)", "isotope": "23Na", "quadrupole_coupling_size_MHz": 1.12, "highest_NQR_line_MHz": 0.567}, "Cr": {"Vzz_1e21_V_per_m2": -0.66, "asymmetry": 0.08, "isotope": "53Cr", "quadrupole_coupling_size_MHz": 2.38, "highest_NQR_line_MHz": 1.19}, "U": {"Vzz_1e21_V_per_m2": null}, "Se1": {"Vzz_1e21_V_per_m2": -12.4, "asymmetry": 0.28}, "Se2": {"Vzz_1e21_V_per_m2": -13.0, "asymmetry": 0.35}}}, "structure": {"cell": {"a": 6.533, "b": 11.612, "c": 7.347, "beta": 106.9}, "sites": [["Na", "4g", 0, 0.1605, 0], ["Cr", "4h", 0, 0.3332, 0.5], ["U", "2c", 0, 0, 0.5], ["Se", "4i", 0.293, 0, 0.2869], ["Se", "8j", 0.2456, 0.1816, 0.7105]], "relaxed_in": "r²SCAN", "starting_structure": "a calculated one from the Alexandria database"}, "ground_state": {"method": "r²SCAN", "program": "dft", "energy_above_hull_meV_per_atom": 8, "magnetic_order": "ferromagnetic", "kind_of_order_is_decided_in_this_method": false}, "notes_on_the_results": {"notes": ["In 10²¹ V/m², Vzz comes out as −8.52 (asymmetry 0.38) at U. That isn't given as a value, since the f shell may be partly filled, and this calculation can't be relied on for which of its orbitals are filled.", "The remaining notes are on the crystal's structure and ground state.", "The magnetic order is undecided, since the lowest states are too close to rank with confidence."]}, "run_times": {"this_property": ["r²SCAN single point with electric field gradients (11 atoms, 160 k-points, spin-polarised): 91 s on 16 vCPUs (Intel Xeon)."]}}